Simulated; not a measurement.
{"formula": "NiPtTe2", "space_group": "R3m", "property": "one free layer's structure and bands, and the energy to peel it off the crystal", "method": {"name": "r²SCAN+rVV10", "program": "dft", "known_error": "In our tests its exfoliation energies lay within the wide scatter of measurements for three crystals and 35% under the one measurement for a fourth, and of gapless layers only graphene has been compared, whose work function it put 0.3 eV too low."}, "notes": ["Energies are for each Å² that the layer has in the crystal.", "The layer is polar, so its work functions are for its lower face and then its upper one, by the heights in its structure.", "The layer's values leave out spin–orbit coupling.", "The shortest contact between the crystal's layers is Te–Te.", "The layer was relaxed with about 14 Å of vacuum between its images, keeping its symmetry, and wasn't tested for distortions or unstable vibrations. Its cell is converged to about 0.3% by its stress, with any steps made between relaxations in fixed cells.", "The space group and the ground state are the bulk crystal's, as are the sizes of the errors in the later notes, though their warnings about the method hold for the layer too."], "structure": {"free_layer": {"layer_group_in_its_standard_setting": "p3m1", "cell": {"a": 3.815, "b": 3.815, "gamma": 120.0}, "columns": ["element", "x", "y", "height_Å"], "atoms": [["Ni", 0.3333, 0.6667, 0.805], ["Pt", 0.6667, 0.3333, -0.515], ["Te", 0.0, 0.0, -1.92], ["Te", 0.0, 0.0, 1.92]], "relaxed_in": "r²SCAN+rVV10"}, "bulk_crystal": {"cell": {"a": 3.879, "c": 19.667}, "sites": [["Ni", "3a", 0, 0, 0], ["Pt", "3a", 0, 0, 0.2673], ["Te", "3a", 0, 0, 0.5325], ["Te", "3a", 0, 0, 0.7212]], "relaxed_in": "r²SCAN+rVV10", "starting_structure": "a calculated one from the Alexandria database"}}, "values": {"exfoliation_energy_meV_per_Å2": 39.3, "exfoliation_energy_meV_per_atom": 128, "layer_band_gap_eV": 0.0, "layer_states_at_fermi_level_per_eV_per_atom": 0.56, "layer_work_function_eV": [4.69, 4.81], "layer_step_in_vacuum_level_eV": 0.12, "layer_magnetic_order": "none", "layer_thickness_between_outermost_nuclei_Å": 3.84, "layer_strain_when_freed_percent": -1.6, "layer_spacing_in_the_crystal_Å": 6.56, "shortest_contact_between_layers_Å": 3.62}, "ground_state": {"method": "r²SCAN+rVV10", "program": "dft", "energy_above_hull_meV_per_atom": 79, "magnetic_order": "none"}, "run_times": {"this_property": ["r²SCAN+rVV10 single point, 9 runs (4 atoms): from 10 s (225 k-points, cell with vacuum) to 84 s (1,960 k-points) on 4 vCPUs (Intel Xeon), summing to 6.2 min.", "r²SCAN+rVV10 single point (4 atoms, 1,960 k-points): 25 s on 16 vCPUs (AMD EPYC).", "r²SCAN+rVV10 relaxation in a fixed cell, 4 runs (4 atoms, 196 k-points, cell with vacuum): from 17 s to 19 s (both of those: 5 steps) on 4 vCPUs (Intel Xeon), summing to 74 s.", "r²SCAN+rVV10 single point with band energies (4 atoms, 225 k-points, bands at 115 k-points, cell with vacuum): 20 s on 4 vCPUs (Intel Xeon).", "Together these used 38 vCPU-minutes."]}}